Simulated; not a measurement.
{"material": "P6₃/mmc Ho(10-10) on P-62m TaN(10-11)", "family": "joints between two conductors", "design": {"substrate": "TaN", "film": "Ho", "fit": 1}, "method": "One abrupt interface between two stoichiometric slabs in vacuum, at 0 K, with the film strained to the substrate. Indices are on the axes of each space group's standard setting. Each crystal was relaxed beforehand in r²SCAN+rVV10 in VASP. The learned potential PET-MAD ranked its faces and endings, and with D3 chose the arrangement, and but for magnetic metals and some other magnets set the film's thinning and inner displacements and each slab's far face, which DFT holds as they are. r²SCAN+rVV10 in our DFT code (PAW, 480 eV, dipole correction) relaxed up to 6 Å on each side of the interface, and the same atoms of each slab alone, for up to three pairs of endings. The values are those of the pair with the highest work of separation less the cost of its two cuts, which is the potential's less what the bare slabs gain in DFT.", "check_against_measurements": {"summary": "The works were compared with published values for 30 pairs. The 6 pairs of solid elements, whose values rest on estimated surface energies, were 0.27 J/m² off (root mean square), but the 24 of a metal on a carbide, nitride or boride, mostly measured as liquid drops and then raised by 28% (the median by which the solid metals' calculated surface energies exceed their liquids' measured surface tensions), were 1.3 J/m² too high on average, and their differences hardly beat predicting none (1.15 against 1.26 J/m²). The work functions of 41 faces, nearly all of elements, were 0.31 eV off, and 0.11 eV too low on average. Works between other compounds, and the distance, are unchecked. About a fifth of the library was added after this comparison: most of its magnets, ordered alloys and semimetals, every crystal of over 24 atoms, and those with Pr, Nd or a noble gas.", "properties": {"work of separation": {"bar": "missed, with an error in a change of 1.18 J/m², against a bar of 0.45 and 1.44 for predicting no change", "least_change_taken_as_resolved": "1.45 J/m²"}, "contact potential": {"bar": "missed, with an error in a change of 0.41 eV, against a bar of 0.30 and 0.82 for predicting no change", "least_change_taken_as_resolved": "0.45 eV"}}}, "known_limit": "Where our DFT code holds a lanthanide's 4f shell in the core, it uses pslibrary's PAW files with an added f projector. That projector was set by agreement with VASP, so a repeat in VASP isn't wholly independent.", "warnings": ["The 4f electrons of Ho are held in the core, as for a trivalent atom, by pslibrary's PAW files with an added f projector that was set by agreement with VASP.", "Nothing tests how far the two crystals would react in time, or whether this interface could be grown. Other faces, endings or oxygen contents can give very different values."], "caution": "Some of these results are doubtful; see the notes after them.", "substrate": {"formula": "TaN", "space_group": "P-62m", "lattice_lengths_A": [5.193, 5.193, 2.905], "face": "(10-11)", "cells_in_the_ending": 1, "outer_planes_before_relaxing": "N, Ta at 0.6 Å, TaN at 1.0 Å, Ta at 1.4 Å", "on_the_relaxed_bare_face": "each element's outermost atom lies at a depth of 0.0 Å for N and 0.6 Å for Ta", "bare_work_function_eV": 4.09}, "film": {"formula": "Ho", "space_group": "P6_3/mmc", "lattice_lengths_A": [3.595, 3.595, 5.544], "face": "(10-10)", "cells_in_the_ending": 1, "outer_planes_before_relaxing": "Ho, Ho at 1.0 Å", "note": "The lattice lengths are the unstrained crystal's, and the bare levels the strained film's.", "bare_work_function_eV": 3.48}, "fit": "6 cells of Ho(10-10) on 4 of TaN(10-11), with [1-210] along [1-210], in 111.2 Å² and 168 atoms; the film is strained by −3.4% and −3.7% in the plane and +2.1% along its normal", "values": {"work_of_separation_J_per_m2": 3.75, "shortest_distance_across_A": 2.29, "contact_potential_eV": -0.61}, "standard_errors": {}, "definitions": {"work_of_separation_J_per_m2": "The energy to part the interface into two relaxed slabs, with the film still strained.", "shortest_distance_across_A": "The shortest distance between an atom of the substrate and one of the film.", "contact_potential_eV": "The film's work function less the substrate's, on the bare faces that join."}, "search": ["the learned potential PET-MAD, with D3's dispersion, relaxed 32 placings, and has a work of separation of 3.26 J/m² for this one", "TaN ends, before relaxing and in one cell of its face, in N, Ta at 0.6 Å, TaN at 1.0 Å, Ta at 1.4 Å", "Ho ends, before relaxing and in one cell of its face, in Ho, Ho at 1.0 Å", "the potential has no spin, and was given Y in place of Ho"], "other_endings": [], "bonding": "shortest distance across 2.29 Å (Ho–N, the film's atom first); contacts within 1.17 times their covalent radii and 0.7 Å of both atoms' shortest: Ho–N 14.4 per nm² at 2.29–2.66 Å, Ho–Ta 14.4 per nm² at 2.95–3.32 Å", "structure": {"cell_A": [[-10.385, 0.0, 0.0], [0.0, -10.707, 0.0], [0.0, 0.0, 38.4]], "symbols": "N Ta Ta N Ta N N Ta Ta N Ta N N Ta Ta N Ta N N Ta Ta N Ta N N Ta Ta N Ta N N Ta Ta N Ta N N Ta Ta N Ta N N Ta Ta N Ta N N Ta Ta N Ta N N Ta Ta N Ta N N Ta Ta N Ta N N Ta Ta N Ta N N Ta Ta N Ta N N Ta Ta N Ta N N Ta Ta N Ta N N Ta Ta N Ta N N Ta Ta N Ta N N Ta Ta N Ta N N Ta Ta N Ta N N Ta Ta N Ta N Ho Ho Ho Ho Ho Ho Ho Ho Ho Ho Ho Ho Ho Ho Ho Ho Ho Ho Ho Ho Ho Ho Ho Ho Ho Ho Ho Ho Ho Ho Ho Ho Ho Ho Ho Ho Ho Ho Ho Ho Ho Ho Ho Ho Ho Ho Ho Ho", "substrate_atoms": 120, "positions_from_the_learned_potential_A": [[-1.62, -0.64, 7.34], [-2.56, -2.28, 7.94], [-5.2, -4.51, 8.22], [-7.19, -4.34, 8.12], [-5.17, -0.99, 8.59], [-4.2, -2.96, 9.14], [-1.59, -2.11, 9.71], [-2.6, -3.94, 10.24], [-2.61, -0.6, 10.63], [-4.63, -0.63, 10.64], [-5.19, -2.67, 11.04], [-4.18, -4.5, 11.6], [-6.78, -3.67, 12.13], [-5.19, -0.15, 12.68], [-2.6, -2.2, 13.09], [-4.64, -2.2, 13.09], [-5.19, -4.25, 13.49], [-1.6, -0.72, 14.04], [-6.77, -5.26, 14.56], [-5.2, -1.73, 15.15], [-2.62, -3.77, 15.56], [-4.65, -3.78, 15.56], [-2.6, -0.46, 15.95], [-1.6, -2.29, 16.48], [-4.23, -1.44, 17.06], [-5.27, -3.33, 17.62], [-7.68, -5.37, 17.83], [-1.99, -0.01, 17.93], [-2.62, -2.11, 18.32], [-6.92, -3.83, 19.08], [-9.41, -6.0, 7.34], [-10.35, -7.64, 7.94], [-2.6, -9.87, 8.22], [-4.59, -9.69, 8.12], [-2.57, -6.35, 8.59], [-1.61, -8.31, 9.14], [-9.37, -7.46, 9.71], [-0.0, -9.29, 10.24], [-0.01, -5.96, 10.63], [-2.04, -5.98, 10.64], [-2.59, -8.03, 11.04], [-1.58, -9.85, 11.6], [-4.18, -9.02, 12.13], [-2.6, -5.51, 12.68], [-0.0, -7.55, 13.09], [-2.04, -7.55, 13.09], [-2.6, -9.6, 13.5], [-9.38, -6.08, 14.04], [-4.19, -10.59, 14.6], [-2.58, -7.08, 15.14], [-10.38, -9.11, 15.57], [-2.01, -9.12, 15.55], [-10.37, -5.81, 15.96], [-9.36, -7.61, 16.49], [-1.61, -6.75, 17.05], [-2.6, -8.67, 17.61], [-5.28, -10.64, 17.96], [-9.71, -5.34, 17.97], [-10.36, -7.37, 18.37], [-4.1, -9.19, 19.1], [-6.82, -0.64, 7.34], [-7.75, -2.28, 7.94], [-0.0, -4.51, 8.22], [-2.0, -4.34, 8.12], [-10.36, -0.99, 8.59], [-9.4, -2.96, 9.14], [-6.78, -2.11, 9.71], [-7.79, -3.94, 10.24], [-7.8, -0.6, 10.63], [-9.83, -0.63, 10.64], [-10.38, -2.67, 11.04], [-9.37, -4.5, 11.6], [-1.58, -3.67, 12.13], [-0.0, -0.15, 12.68], [-7.79, -2.2, 13.09], [-9.83, -2.2, 13.09], [-0.0, -4.25, 13.49], [-6.78, -0.73, 14.04], [-1.59, -5.24, 14.6], [-0.02, -1.73, 15.12], [-7.78, -3.78, 15.53], [-9.81, -3.77, 15.53], [-7.82, -0.48, 15.93], [-6.78, -2.27, 16.46], [-9.44, -1.46, 16.99], [-0.03, -3.36, 17.57], [-2.69, -5.25, 17.97], [-7.33, -0.04, 17.98], [-7.89, -2.14, 18.3], [-1.58, -3.76, 19.07], [-4.22, -6.0, 7.34], [-5.15, -7.64, 7.94], [-7.79, -9.87, 8.22], [-9.79, -9.69, 8.12], [-7.77, -6.35, 8.59], [-6.8, -8.31, 9.14], [-4.18, -7.46, 9.71], [-5.2, -9.29, 10.24], [-5.2, -5.96, 10.63], [-7.23, -5.98, 10.64], [-7.79, -8.03, 11.04], [-6.77, -9.85, 11.6], [-9.37, -9.02, 12.13], [-7.79, -5.51, 12.68], [-5.19, -7.55, 13.09], [-7.23, -7.55, 13.09], [-7.8, -9.61, 13.49], [-4.17, -6.08, 14.03], [-9.39, -10.6, 14.58], [-7.8, -7.1, 15.11], [-5.21, -9.13, 15.57], [-7.25, -9.16, 15.52], [-5.18, -5.83, 15.93], [-4.14, -7.64, 16.47], [-6.74, -6.92, 16.92], [-7.79, -8.72, 17.58], [-10.35, -10.61, 17.99], [-4.73, -5.39, 17.96], [-5.22, -7.55, 18.32], [-9.33, -8.99, 19.1], [-8.75, -7.89, 31.06], [-7.02, -10.57, 29.83], [-0.1, -7.89, 27.87], [-8.75, -10.57, 26.71], [-8.83, -7.89, 24.59], [-7.09, -10.46, 23.53], [-0.12, -8.22, 21.41], [-8.28, -10.6, 20.27], [-8.75, -2.54, 31.06], [-7.02, -5.22, 29.83], [-0.1, -2.54, 27.87], [-8.75, -5.22, 26.71], [-8.7, -2.54, 24.55], [-7.02, -5.27, 23.43], [-0.19, -2.24, 20.72], [-8.97, -4.81, 20.24], [-1.83, -7.89, 31.06], [-0.1, -10.57, 29.83], [-3.56, -7.89, 27.87], [-1.83, -10.57, 26.71], [-1.83, -7.86, 24.54], [-0.11, -10.69, 23.46], [-3.8, -7.76, 21.25], [-2.25, -10.39, 20.2], [-1.83, -2.54, 31.06], [-0.1, -5.22, 29.83], [-3.56, -2.54, 27.87], [-1.83, -5.22, 26.71], [-1.83, -2.57, 24.63], [-0.06, -5.14, 23.46], [-3.41, -2.62, 21.39], [-1.66, -5.43, 20.68], [-5.29, -7.89, 31.06], [-3.56, -10.57, 29.83], [-7.02, -7.89, 27.87], [-5.29, -10.57, 26.71], [-5.32, -7.92, 24.58], [-3.46, -10.54, 23.53], [-7.42, -7.61, 20.77], [-5.23, -10.43, 20.86], [-5.29, -2.54, 31.06], [-3.56, -5.22, 29.83], [-7.02, -2.54, 27.87], [-5.29, -5.22, 26.71], [-5.29, -2.49, 24.55], [-3.6, -5.2, 23.57], [-6.93, -2.59, 21.36], [-5.32, -5.12, 20.21]], "relaxed_positions_A": [[-1.62, -0.64, 7.34], [-2.56, -2.28, 7.94], [-5.2, -4.51, 8.22], [-7.19, -4.34, 8.12], [-5.17, -0.99, 8.59], [-4.2, -2.96, 9.14], [-1.59, -2.11, 9.71], [-2.6, -3.94, 10.24], [-2.61, -0.6, 10.63], [-4.63, -0.63, 10.64], [-5.19, -2.67, 11.04], [-4.18, -4.5, 11.6], [-6.78, -3.67, 12.13], [-5.19, -0.15, 12.68], [-2.6, -2.2, 13.09], [-4.64, -2.2, 13.09], [-5.2, -4.25, 13.5], [-1.58, -0.72, 14.04], [-6.78, -5.25, 14.58], [-5.2, -1.73, 15.13], [-2.6, -3.77, 15.54], [-4.64, -3.78, 15.52], [-2.6, -0.47, 15.94], [-1.57, -2.28, 16.46], [-4.22, -1.43, 17.0], [-5.19, -3.33, 17.58], [-7.8, -5.31, 18.06], [-2.05, -0.0, 17.93], [-2.63, -2.1, 18.3], [-6.7, -3.72, 19.07], [-9.41, -6.0, 7.34], [-10.35, -7.64, 7.94], [-2.6, -9.87, 8.22], [-4.59, -9.69, 8.12], [-2.57, -6.35, 8.59], [-1.61, -8.31, 9.14], [-9.37, -7.46, 9.71], [-0.0, -9.29, 10.24], [-0.01, -5.96, 10.63], [-2.04, -5.98, 10.64], [-2.59, -8.03, 11.04], [-1.58, -9.85, 11.6], [-4.18, -9.02, 12.13], [-2.6, -5.51, 12.68], [0.0, -7.55, 13.09], [-2.04, -7.55, 13.09], [-2.6, -9.6, 13.5], [-9.37, -6.07, 14.04], [-4.18, -10.61, 14.58], [-2.6, -7.08, 15.13], [-10.39, -9.12, 15.54], [-2.04, -9.13, 15.52], [-10.39, -5.82, 15.94], [-9.36, -7.64, 16.46], [-1.62, -6.79, 16.99], [-2.6, -8.69, 17.57], [-5.21, -10.66, 18.06], [-9.84, -5.36, 17.93], [-10.43, -7.45, 18.3], [-4.09, -9.09, 19.07], [-6.82, -0.64, 7.34], [-7.75, -2.28, 7.94], [-0.0, -4.51, 8.22], [-2.0, -4.34, 8.12], [-10.36, -0.99, 8.59], [-9.4, -2.96, 9.14], [-6.78, -2.11, 9.71], [-7.79, -3.94, 10.24], [-7.8, -0.6, 10.63], [-9.83, -0.63, 10.64], [-10.38, -2.67, 11.04], [-9.37, -4.5, 11.6], [-1.58, -3.67, 12.13], [0.0, -0.15, 12.68], [-7.79, -2.2, 13.09], [-9.83, -2.2, 13.09], [-0.01, -4.25, 13.49], [-6.77, -0.72, 14.04], [-1.59, -5.25, 14.57], [-0.01, -1.73, 15.13], [-7.79, -3.77, 15.54], [-9.83, -3.78, 15.51], [-7.8, -0.47, 15.94], [-6.76, -2.28, 16.46], [-9.41, -1.44, 16.98], [-0.0, -3.34, 17.56], [-2.61, -5.31, 18.05], [-7.25, -0.01, 17.94], [-7.83, -2.11, 18.3], [-1.51, -3.72, 19.06], [-4.22, -6.0, 7.34], [-5.15, -7.64, 7.94], [-7.79, -9.87, 8.22], [-9.79, -9.69, 8.12], [-7.77, -6.35, 8.59], [-6.8, -8.31, 9.14], [-4.18, -7.46, 9.71], [-5.2, -9.29, 10.24], [-5.2, -5.96, 10.63], [-7.23, -5.98, 10.64], [-7.79, -8.03, 11.04], [-6.77, -9.85, 11.6], [-9.37, -9.02, 12.13], [-7.79, -5.51, 12.68], [-5.19, -7.55, 13.09], [-7.23, -7.55, 13.09], [-7.79, -9.6, 13.5], [-4.18, -6.07, 14.04], [-9.37, -10.61, 14.57], [-7.79, -7.08, 15.13], [-5.2, -9.12, 15.54], [-7.23, -9.13, 15.52], [-5.2, -5.82, 15.94], [-4.17, -7.64, 16.46], [-6.81, -6.79, 16.99], [-7.78, -8.69, 17.57], [-10.39, -10.66, 18.04], [-4.65, -5.36, 17.94], [-5.23, -7.46, 18.31], [-9.3, -9.06, 19.05], [-8.67, -8.33, 30.75], [-6.94, -11.01, 29.52], [-0.01, -8.33, 27.56], [-8.67, -11.01, 26.4], [-8.7, -8.3, 24.25], [-7.03, -10.95, 23.35], [-0.1, -8.76, 21.19], [-7.98, -10.54, 20.19], [-8.67, -2.97, 30.75], [-6.94, -5.65, 29.52], [-0.01, -2.97, 27.56], [-8.67, -5.65, 26.4], [-8.63, -2.99, 24.49], [-6.9, -5.72, 23.37], [-0.13, -1.96, 20.43], [-7.89, -3.51, 21.16], [-1.75, -8.33, 30.75], [-0.02, -11.01, 29.52], [-3.48, -8.33, 27.56], [-1.74, -11.01, 26.4], [-1.76, -8.32, 24.28], [0.0, -11.09, 23.39], [-2.75, -7.29, 20.47], [-2.58, -10.53, 20.19], [-1.75, -2.97, 30.75], [-0.02, -5.65, 29.52], [-3.48, -2.97, 27.56], [-1.74, -5.65, 26.4], [-1.76, -2.97, 24.43], [-0.05, -5.59, 23.33], [-2.72, -3.44, 21.14], [-0.1, -5.18, 20.17], [-5.21, -8.33, 30.75], [-3.48, -11.01, 29.52], [-6.94, -8.33, 27.56], [-5.21, -11.01, 26.4], [-5.2, -8.34, 24.55], [-3.41, -11.01, 23.33], [-7.92, -7.29, 20.47], [-5.27, -8.92, 21.14], [-5.21, -2.97, 30.75], [-3.48, -5.65, 29.52], [-6.94, -2.97, 27.56], [-5.21, -5.65, 26.4], [-5.23, -2.95, 24.17], [-3.49, -5.67, 23.39], [-5.37, -1.9, 20.5], [-5.29, -5.18, 20.21]], "largest_force_eV_per_A": 0.048}, "notes_on_the_results": {"warnings": ["The joined cell has rearranged, moving an atom of Ho in Ho by 2.6 Å, and another search could end elsewhere."]}, "run_times": ["structure search with the learned potential PET-MAD and D3 (168 atoms): 169 s on 16 vCPUs (Intel Xeon).", "r²SCAN+rVV10 relaxation of a slab in our DFT code, 3 runs (48 to 168 atoms): 86 to 939 s each on 16 vCPUs (AMD EPYC).", "r²SCAN+rVV10 single point of a slab in our DFT code (168 atoms): 280 s on 60 vCPUs (AMD EPYC).", "r²SCAN+rVV10 single point of a slab in our DFT code, 2 runs (48 to 120 atoms): 116 to 125 s each on 16 vCPUs (AMD EPYC)."]}